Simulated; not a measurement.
{"formula": "ZnF2", "space_group": "P4_2/mnm", "property": "relaxed structure and ground state", "method": {"name": "MS2", "program": "VASP 6.6.1", "in_general": "The crystal is relaxed with density functional theory in VASP, a plane-wave PAW code, using MS2, a meta-GGA functional, with spin. DFT starts from a learned potential's guess (PET-MAD or PET-OMat) where that lies near the starting structure, and from the starting structure too where the guess goes far. A few collinear magnetic orders are tried wherever a moment survives, and the relaxation keeps the starting symmetry unless such an order lowers it. All this is at 0 K, for perfectly ordered crystals, without zero-point energy, spin–orbit coupling, a Hubbard U or long-range dispersion forces. VASP gives the energies, forces and stresses, and our own optimiser moves the atoms and the cell, with the stress corrected for the finite cutoff. In our tests, runs on one structure settled in states up to 0.17 eV per atom apart, and volumes were up to 8% too small."}, "structure": {"cell": {"a": 4.7, "c": 3.12}, "sites": [["Zn", "2a", 0, 0, 0], ["F", "4f", 0.3034, 0.3034, 0]], "relaxed_in": "MS2", "starting_structure": "a measured one from the Crystallography Open Database", "before_relaxation": {"space_group": "P4_2/mnm", "cell": {"a": 4.704, "c": 3.134}, "sites": [["Zn", "2a", 0, 0, 0], ["F", "4f", 0.3035, 0.3035, 0]]}}, "values": {"volume_Å3_per_atom": 11.49, "density_g_per_cm3": 4.98, "formation_energy_eV_per_atom": -2.219, "band_gap_eV": 3.7, "least_direct_gap_eV": 3.7, "magnetic_order": "none"}, "measured": ["Measured at 293 K: a = 4.704 Å and c = 3.134 Å (O'Toole and Streltsov, Acta Crystallographica B, 2001; COD 2103615). The relaxed volume is 0.6% smaller. In the measured cell, the relaxed fractional coordinates put every atom within 0.01 Å of its measured place."], "notes_on_the_results": {"notes": ["Relaxed ZnF₂: space group P4_2/mnm, 6 atoms in the primitive cell, 11.49 Å³ per atom, 4.98 g/cm³", "Neighbours: Zn has 6 F (2 at 2.02 and 4 at 2.04 Å) [ZnF₆ octahedron, angles 80 to 100°]. F has 3 Zn (1 at 2.02 and 2 at 2.04 Å). The shortest Zn–Zn distance is 3.12 Å.", "Formation energy: −2.219 eV per atom, from hcp Zn (space group P6_3/mmc) and F₂ molecules.", "Magnetism: no moments survive from a start with parallel spins.", "Band gap (MS2): 3.70 eV, direct, at Γ."]}, "run_times": {"this_calculation": ["VASP, MS2 single point, 2 runs (6 atoms): 62 s (72 k-points, spin-polarised, light settings) and 85 s (300 k-points) on 4 vCPUs.", "The learned potential PET-OMat, finite-difference Hessian to precondition DFT's relaxation (6 atoms): 12 s on 4 vCPUs (AMD EPYC).", "VASP, MS2 relaxation (6 atoms, 72 k-points, 3 steps): 2.4 min on 4 vCPUs (Intel Xeon).", "VASP, MS2 single point with band energies (6 atoms, 128 k-points, bands at 135 k-points): 4.0 min on 4 vCPUs (AMD EPYC).", "Together these used 36 vCPU-minutes."]}}